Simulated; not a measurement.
{"reaction": "TiF(NMe2)3 → Ti(NMe2)3 + F", "what": "Loss of F from tris(dimethylamido)fluorotitanium as a radical, in the gas", "ligands": {"NMe2": "dimethylamido"}, "about": "Each species is calculated as one uncharged molecule in vacuum, in its lowest form found, whatever its form in a real solid, liquid or vapour. Molecules are chosen to fill series, and some have never been made.", "series": ["Loss of F from MF(NMe2)3 as a radical, in the gas", "Loss of X from Ti(NMe2)3X as a radical, in the gas", "Loss of F from TiFZ3 as a radical, in the gas"], "method": {"program": "The DFT code, in Gaussian basis sets, with all electrons and scalar relativity (X2C).", "structures": "Shapes, conformers and spins were searched with the learned potential OrbMol-v2. The lowest few of each spin were then relaxed in PBE0-D3(BJ), which also gave the harmonic vibrations. That used x2c-TZVPPall on C and H, and the energies' basis on other atoms.", "energies": "Single points on those structures, each with a search for lower electronic states, in x2c-TZVPPall (quadruple zeta from K on) with added diffuse functions, and with no counterpoise correction. Open shells are unrestricted, and so is a singlet where that lowers it. Each species has the spin that is lowest in ωB97M-V, which is the main method. ωB97M(2) is a double hybrid. Its second-order term can fail badly for a partly filled d shell, above all in the first row.", "CCSD(T)": "On restricted Hartree–Fock orbitals, in x2c-TZVPPall, plus MP2's change on going to x2c-QZVPPall with added diffuse functions. Hf to Hg instead have cc-pwCVTZ-PP and cc-pwCVQZ-PP, with core potentials. The valence is correlated, with any shells just under it, and the rest is frozen. It isn't extrapolated to a complete basis.", "thermal_terms": "An ideal gas at 1 bar, of rigid rotors with PBE0-D3(BJ)'s unscaled harmonic vibrations. The entropy of modes under about 100 cm⁻¹ is damped by Grimme's formula. Only one conformer counts, so entropies and free energies of floppy molecules are rough. All the methods share these terms, and the spin–orbit shift.", "charges_and_bond_orders": "Intrinsic charges and spin populations come from the DFT code's own form of intrinsic atomic orbitals, and bond orders are Wiberg–Mayer indices in similar orbitals.", "spin_orbit_coupling": "Only degenerate radicals' first-order lowering is counted, from their PBE0 orbitals, or for a free atom from the DFT code's built-in PBE atom."}, "check_against_measurements": "On 30 measured transition metals' bond enthalpies (nearly all to F, Cl or methyl, and none of them to Zr or Hf), ωB97M-V is off by a mean of 18 kJ/mol (4.8%), and passes the marks that were set beforehand. Its changes between like molecules are 23% off, and 47 of the 49 clear ones have the right sign. The other methods' mean errors are PBE0-D3(BJ) 3.7%, r²SCAN-D4 6.2%, ωB97M(2) 5.3%, CCSD(T) 3.8% on 25. CCSD(T)'s leaves out 1 case with a free Cu atom or opposed spins, withheld by a rule made after this check showed that such values can be far off.", "check_of_the_search": "Of 139 random reactions that were searched again, with 2.5 times the effort and other random starts, 0 of 263 species and 2 of 32 saddles came out over 4 kJ/mol lower. The largest fall in a barrier was 41 kJ/mol (13%). The reaction enthalpies moved by a mean of 0.1 kJ/mol (0.04%). That leaves out 1 whose repeat hadn't ended.", "products_less_reactants": {"enthalpy_at_298_K_kJ_per_mol": {"ωB97M-V": 603.8, "PBE0-D3(BJ)": 600.5, "r²SCAN-D4": 631.8, "ωB97M(2)": 620.7, "CCSD(T)": 624.1}, "agreement": "The 5 values agree on its sign. They span 31 kJ/mol, or 5% of ωB97M-V's.", "its_parts_kJ_per_mol": {"ωB97M-V electronic energy": 610.1, "spin–orbit shift": -1.7, "PBE0-D3(BJ) zero-point energy": -8.0, "heating to 298 K": 3.3}, "PBE0-D3(BJ)_entropy_at_298_K_J_per_mol_K": 139, "ωB97M-V_Gibbs_energy_at_1_bar_kJ_per_mol": {"298 K": 562, "500 K": 534, "700 K": 505}, "D3(BJ)_dispersion's_part_of_PBE0's_value_kJ_per_mol": 6.8}, "the_broken_bond_in_PBE0-D3(BJ)": {"ligand": "F", "distances_Å": {"Ti–F": 1.807}, "bond_order": 0.71, "relaxed_force_constant_N_per_m": 344, "ligand's_intrinsic_charge_e": -0.56, "ligand's_Bader_charge_e": -0.72, "electronic_energy_to_part_the_unrelaxed_fragments_kJ_per_mol": 642, "their_relaxation_afterwards_kJ_per_mol": {"the rest": -34, "the ligand": 0}}, "ceilings_on_the_rate": {"method": "A rough ceiling, as no path was searched: the equilibrium constant, times the rate at which the two products would rejoin if every collision of hard spheres 5 Å across did so, and at most kT/h. A barrier to rejoining, a change of spin or the need to line up makes the real rate lower, perhaps by powers of ten. It's the forward rate alone, in the high-pressure limit, so a small molecule at a reactor's pressure can be far slower, and a surface far faster. The rates aren't checked against measurements, and an error of 10 kJ/mol changes one 8-fold at 300 °C. The methods share their entropies, whose error can be tenfold too, and isn't in the spread.", "200 °C": {"log10_of_the_rate_per_s": {"ωB97M-V": -49.4, "PBE0-D3(BJ)": -49.0, "r²SCAN-D4": -52.5, "ωB97M(2)": -51.2, "CCSD(T)": -51.6}, "spread_across_methods_in_powers_of_ten": 3.4, "in_ωB97M-V": {"set_by": "the products' parting", "ΔH_kJ_per_mol": 604, "log10_of_the_prefactor_of_exp(−ΔH/RT)_per_s": 17.3}}, "300 °C": {"log10_of_the_rate_per_s": {"ωB97M-V": -37.8, "PBE0-D3(BJ)": -37.5, "r²SCAN-D4": -40.3, "ωB97M(2)": -39.3, "CCSD(T)": -39.6}, "spread_across_methods_in_powers_of_ten": 2.8, "in_ωB97M-V": {"set_by": "the products' parting", "ΔH_kJ_per_mol": 604, "log10_of_the_prefactor_of_exp(−ΔH/RT)_per_s": 17.3}}, "400 °C": {"log10_of_the_rate_per_s": {"ωB97M-V": -29.6, "PBE0-D3(BJ)": -29.3, "r²SCAN-D4": -31.8, "ωB97M(2)": -30.9, "CCSD(T)": -31.2}, "spread_across_methods_in_powers_of_ten": 2.4, "in_ωB97M-V": {"set_by": "the products' parting", "ΔH_kJ_per_mol": 604, "log10_of_the_prefactor_of_exp(−ΔH/RT)_per_s": 17.3}}}, "species": [{"species": "TiF(NMe2)3", "name": "tris(dimethylamido)fluorotitanium", "formula": "C6H18FN3Ti", "spin": "singlet", "starts_relaxed": {"by the learned potential": 32, "by DFT, until clearly higher": 1}, "in_PBE0-D3(BJ)": {"bonds_to_the_centre": [{"ligand": "F", "count": 1, "distances_Å": {"Ti–F": 1.807}, "bond_order": 0.71, "relaxed_force_constant_N_per_m": 344, "ligand's_intrinsic_charge_e": -0.56}, {"ligand": "NMe2", "count": 3, "distances_Å": {"Ti–N": 1.881}, "bond_order": 1.01, "relaxed_force_constant_N_per_m": 326, "ligand's_intrinsic_charge_e": -0.28}], "angles_degrees": {"F–Ti–N": [112], "N–Ti–N": [107]}, "centre's_charge_e": {"intrinsic": 1.41, "Bader": 2.17}, "dipole_moment_D": 2.25, "highest_filled_level_eV": -6.18, "orbital_gap_eV": 5.61, "zero_point_energy_kJ_per_mol": 648.9, "entropy_at_298_K_J_per_mol_K": 537, "strongest_harmonic_infrared_bands_[cm⁻¹,km/mol]": [[610, 208], [991, 424], [1298, 156], [2976, 612], [3013, 214]], "atoms_Å": "Ti 0.000 0.000 0.000; F 0.460 0.809 -1.548; C -0.142 1.371 2.696; N -0.520 1.239 1.317; C -1.429 2.270 0.873; H 0.554 0.580 2.975; H -1.017 1.304 3.359; H 0.339 2.339 2.894; H -0.997 3.272 0.994; H -1.673 2.146 -0.187; H -2.373 2.243 1.434; C -1.341 -2.068 -1.368; N -1.440 -1.190 -0.227; C -2.657 -1.359 0.517; H -2.172 -1.916 -2.071; H -1.349 -3.125 -1.065; H -0.412 -1.892 -1.919; H -2.688 -0.663 1.355; H -3.543 -1.183 -0.111; H -2.743 -2.379 0.917; C 1.470 -2.335 1.246; N 1.422 -0.997 0.724; C 2.705 -0.336 0.730; H 2.169 -2.966 0.679; H 1.804 -2.344 2.293; H 0.482 -2.794 1.202; H 2.630 0.668 0.301; H 3.099 -0.231 1.750; H 3.449 -0.888 0.140"}}, {"species": "Ti(NMe2)3", "name": "tris(dimethylamido)titanium", "formula": "C6H18N3Ti", "spin": "doublet", "⟨S²⟩_in_ωB97M-V": 0.754, "starts_relaxed": {"by the learned potential": 32, "by DFT, until clearly higher": 1}, "in_PBE0-D3(BJ)": {"bonds_to_the_centre": [{"ligand": "NMe2", "count": 3, "distances_Å": {"Ti–N": 1.912}, "bond_order": 0.94, "relaxed_force_constant_N_per_m": 294, "ligand's_intrinsic_charge_e": -0.37}], "angles_degrees": {"N–Ti–N": [120]}, "centre's_charge_e": {"intrinsic": 1.12, "Bader": 1.73}, "centre's_intrinsic_spin_population": 1.11, "dipole_moment_D": 0.0, "highest_filled_level_eV": -4.65, "orbital_gap_eV": 4.0, "zero_point_energy_kJ_per_mol": 640.9, "entropy_at_298_K_J_per_mol_K": 517, "strongest_harmonic_infrared_bands_[cm⁻¹,km/mol]": [[599, 210], [991, 456], [1292, 172], [2966, 762], [3002, 274]], "atoms_Å": "Ti 0.000 0.000 0.000; C 2.470 1.646 0.042; N 1.031 1.610 0.056; C 0.455 2.928 0.118; H 2.889 0.636 0.031; H 2.859 2.181 -0.837; H 2.869 2.151 0.934; H 0.750 3.463 1.033; H -0.637 2.882 0.096; H 0.770 3.545 -0.736; C -2.789 -0.985 0.243; N -1.807 -0.005 0.630; C -2.342 0.972 1.542; H -2.372 -1.697 -0.473; H -3.659 -0.514 -0.237; H -3.162 -1.555 1.107; H -2.731 0.500 2.455; H -1.574 1.685 1.849; H -3.170 1.542 1.092; C 1.922 -1.640 -1.560; N 0.781 -1.607 -0.683; C 0.298 -2.927 -0.370; H 1.687 -2.147 -2.507; H 2.773 -2.170 -1.108; H 2.254 -0.629 -1.811; H -0.545 -2.882 0.324; H -0.036 -3.466 -1.269; H 1.077 -3.539 0.106"}}, {"species": "F", "name": "fluorine atom", "formula": "F", "smiles": "[F]", "spin": "doublet", "⟨S²⟩_in_ωB97M-V": 0.752}], "run_times": ["search over shapes, conformers and spins, with the learned potential OrbMol-v2, 2 runs (28 to 29 atoms): 185 to 570 s each on 4 vCPUs (AMD EPYC).", "PBE0-D3(BJ) relaxations and vibrations, in the DFT code, 2 runs (28 to 29 atoms): 123 to 239 s each on 16 vCPUs (AMD EPYC).", "single points in four functionals, with PBE0's charges and bond orders, in the DFT code, 2 runs (28 to 29 atoms): 112 to 211 s each on 16 vCPUs (AMD EPYC).", "PBE0-D3(BJ) relaxations and vibrations, in the DFT code (1 atoms): 4 s on 4 vCPUs (AMD EPYC).", "single points in four functionals, with PBE0's charges and bond orders, in the DFT code (1 atoms): 3 s on 4 vCPUs (AMD EPYC).", "CCSD(T) in a triple-zeta basis, and MP2 in a quadruple-zeta one, in the DFT code, 2 runs (28 to 29 atoms): 49 to 116 s each on one H200.", "CCSD(T) in a triple-zeta basis, and MP2 in a quadruple-zeta one, in the DFT code (1 atoms): 4 s on 4 vCPUs (AMD EPYC).", "PBE0-D3(BJ) single points of the two unrelaxed fragments, in the DFT code (28 atoms): 25 s on 8 vCPUs (AMD EPYC)."]}